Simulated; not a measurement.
{"formula": "Na2Gd2MgSi4O12F2", "space_group": "P2_1/c", "property": "phonon spectrum", "method": {"name": "harmonic phonons by finite displacements in r²SCAN", "program": "The DFT code for the forces and phonopy 4.13 for the interpolation, with our own scripts for the force constants and sums", "known_error": "In our tests of r²SCAN on magnetic insulators, mostly with a U, the highest optical frequency at Γ, without any longitudinal shift, was typically 1% from the measured one and at worst 35% (17 crystals), and the entropy, which lacks the spins' part, up to 22% too low (4)."}, "notes": ["The force constants are from frozen waves at 12 distinct wavevectors, on a superlattice that is at least 14 Å across.", "The LO–TO splitting is from Born charges and ε∞ found by perturbation theory with PBEsol, on the crystal as relaxed in PBEsol, so the longitudinal modes and the highest frequency are less sure than the rest.", "The optical frequencies at Γ are without the shift of the longitudinal modes.", "The sums over the modes are given whether or not the crystal survives to each temperature, and leave out anharmonicity, thermal expansion and the spins' part.", "An instability between the calculated wavevectors could be missed, as could a weak one to a uniform strain.", "The Debye temperature is that of a Debye spectrum with the same mean frequency, and can lie far from the usual one, which rests on the sound waves.", "The dispersion's lines are in the reciprocal axes of the conventional cell, and run from Γ up to the wave that doubles the primitive cell. A point with * is interpolated, which is least sure for the lowest branches, and can make a real mode imaginary. At ζ = 0 the longitudinal modes have their shift for that direction. Only the lowest and the highest modes are listed, and … stands for the rest.", "Wavevectors q are in the reciprocal axes of the conventional cell.", "The remaining notes are on the crystal's structure and ground state.", "The gap in r²SCAN is typically 20 to 30% too narrow, by our tests.", "r²SCAN can choose the wrong magnetic order, or give one to a crystal that really has none."], "caution": "The crystal's structure or ground state is in some doubt; see the notes after the results.", "values": {"has_imaginary_modes": false, "highest_frequency_cm-1": 1092, "optical_frequencies_at_gamma_cm-1": [56, 69, 75, 83, 84, 93, 96, 104, 106, 108, 115, 118, 125, 127, 136, 136, 141, 142, 148, 148, 157, 161, 162, 164, 172, 176, 194, 197, 198, 201, 202, 213, 214, 217, 217, 221, 221, 224, 225, 228, 229, 231, 234, 241, 242, 246, 246, 254, 261, 264, 265, 282, 297, 298, 300, 303, 304, 315, 320, 322, 322, 323, 327, 339, 343, 346, 355, 357, 359, 365, 366, 379, 389, 397, 397, 401, 407, 413, 420, 422, 432, 436, 442, 454, 466, 467, 467, 475, 475, 478, 480, 480, 493, 494, 495, 529, 531, 535, 542, 552, 556, 561, 567, 646, 650, 669, 674, 716, 717, 749, 751, 888, 891, 894, 896, 900, 908, 924, 944, 949, 956, 960, 962, 974, 974, 982, 989, 996, 1000, 1002, 1015, 1024, 1026, 1040, 1090], "highest_longitudinal_frequency_at_gamma_cm-1": 1092, "frequencies_at_zone_boundary_cm-1": {"q = (0, 0, 1/2)": [34, 34, 44, 44, 70, 70, 85, 85, 92, 92, 106, 106, 110, 110, 123, 123, 130, 130, 139, 139, 143, 143, 154, 154, 161, 161, 167, 167, 186, 186, 200, 200, 201, 201, 214, 214, 217, 217, 222, 222, 225, 225, 229, 229, 236, 236, 242, 242, 251, 251, 258, 258, 271, 271, 287, 287, 298, 298, 302, 302, 314, 314, 321, 321, 332, 332, 342, 342, 352, 352, 360, 360, 368, 368, 382, 382, 398, 398, 401, 401, 419, 419, 430, 430, 449, 449, 458, 458, 473, 473, 474, 474, 481, 481, 493, 493, 506, 506, 530, 530, 541, 541, 551, 551, 565, 565, 648, 648, 673, 673, 718, 718, 750, 750, 890, 890, 894, 894, 911, 911, 942, 942, 954, 954, 963, 963, 974, 974, 987, 987, 998, 998, 1014, 1014, 1033, 1033, 1092, 1092], "q = (0, 1/2, 0)": [60, 60, 73, 73, 82, 82, 86, 86, 96, 96, 104, 104, 112, 112, 114, 114, 132, 132, 136, 136, 142, 142, 155, 155, 156, 156, 177, 177, 178, 178, 193, 193, 204, 204, 209, 209, 215, 215, 223, 223, 227, 227, 234, 234, 242, 242, 247, 247, 254, 254, 263, 263, 264, 264, 288, 288, 298, 298, 302, 302, 307, 307, 323, 323, 336, 336, 342, 342, 346, 346, 354, 354, 364, 364, 374, 374, 402, 402, 405, 405, 414, 414, 434, 434, 438, 438, 454, 454, 468, 468, 470, 470, 490, 490, 496, 496, 512, 512, 533, 533, 546, 546, 554, 554, 566, 566, 661, 661, 667, 667, 729, 729, 732, 732, 896, 896, 904, 904, 912, 912, 925, 925, 959, 959, 969, 969, 980, 980, 995, 995, 999, 999, 1014, 1014, 1023, 1023, 1054, 1054], "q = (0, 1/2, 1/2)": [68, 68, 77, 77, 79, 79, 83, 83, 99, 99, 101, 101, 113, 113, 118, 118, 131, 131, 133, 133, 144, 144, 148, 148, 155, 155, 174, 174, 178, 178, 198, 198, 203, 203, 211, 211, 218, 218, 224, 224, 225, 225, 241, 241, 242, 242, 245, 245, 252, 252, 263, 263, 266, 266, 285, 285, 295, 295, 301, 301, 314, 314, 320, 320, 339, 339, 343, 343, 346, 346, 354, 354, 368, 368, 369, 369, 398, 398, 403, 403, 416, 416, 433, 433, 439, 439, 453, 453, 469, 469, 472, 472, 488, 488, 502, 502, 507, 507, 533, 533, 546, 546, 554, 554, 566, 566, 662, 662, 667, 667, 729, 729, 733, 733, 896, 896, 904, 904, 913, 913, 924, 924, 959, 959, 965, 965, 983, 983, 989, 989, 1002, 1002, 1011, 1011, 1037, 1037, 1048, 1048], "q = (1/2, 0, 0)": [73, 76, 79, 85, 89, 89, 90, 90, 105, 109, 110, 114, 117, 119, 120, 124, 125, 134, 139, 139, 142, 144, 147, 148, 154, 156, 170, 182, 185, 193, 198, 199, 201, 203, 204, 208, 208, 209, 213, 216, 219, 226, 229, 230, 233, 235, 238, 238, 250, 259, 260, 263, 263, 267, 268, 278, 281, 286, 296, 297, 300, 301, 307, 324, 326, 330, 333, 339, 348, 354, 357, 359, 365, 366, 376, 377, 399, 400, 406, 410, 416, 417, 424, 432, 433, 437, 442, 463, 466, 470, 475, 477, 486, 490, 491, 498, 505, 506, 508, 525, 540, 548, 550, 551, 565, 569, 648, 655, 664, 669, 719, 723, 754, 755, 884, 889, 894, 897, 899, 905, 918, 934, 950, 966, 968, 977, 978, 982, 993, 994, 1008, 1010, 1015, 1025, 1025, 1038, 1054, 1086], "q = (1/2, 0, 1/2)": [75, 75, 84, 84, 87, 87, 92, 92, 107, 107, 112, 112, 117, 117, 123, 123, 131, 131, 136, 136, 145, 145, 147, 147, 152, 152, 177, 177, 187, 187, 198, 198, 203, 203, 208, 208, 209, 209, 210, 210, 220, 220, 229, 229, 232, 232, 244, 244, 254, 254, 264, 264, 265, 265, 273, 273, 282, 282, 293, 293, 303, 303, 309, 309, 331, 331, 340, 340, 350, 350, 361, 361, 364, 364, 376, 376, 399, 399, 404, 404, 417, 417, 421, 421, 442, 442, 458, 458, 471, 471, 472, 472, 485, 485, 495, 495, 507, 507, 516, 516, 545, 545, 551, 551, 567, 567, 652, 652, 667, 667, 721, 721, 754, 754, 886, 886, 894, 894, 904, 904, 924, 924, 964, 964, 968, 968, 982, 982, 994, 994, 1008, 1008, 1020, 1020, 1029, 1029, 1073, 1073], "q = (1/2, 1/2, 1/2)": [76, 76, 81, 81, 94, 94, 105, 105, 107, 107, 109, 109, 114, 114, 131, 131, 134, 134, 140, 140, 153, 153, 154, 154, 160, 160, 172, 172, 178, 178, 194, 194, 197, 197, 204, 204, 207, 207, 213, 213, 224, 224, 226, 226, 233, 233, 237, 237, 257, 257, 265, 265, 265, 265, 271, 271, 283, 283, 284, 284, 298, 298, 316, 316, 327, 327, 346, 346, 356, 356, 357, 357, 366, 366, 369, 369, 397, 397, 399, 399, 423, 423, 427, 427, 443, 443, 448, 448, 458, 458, 473, 473, 480, 480, 501, 501, 521, 521, 528, 528, 531, 531, 554, 554, 573, 573, 660, 660, 663, 663, 733, 733, 734, 734, 895, 895, 904, 904, 909, 909, 912, 912, 960, 960, 977, 977, 983, 983, 997, 997, 1016, 1016, 1017, 1017, 1037, 1037, 1045, 1045], "q = (1/2, 1/2, 0)": [77, 77, 89, 89, 90, 90, 100, 100, 109, 109, 110, 110, 116, 116, 118, 118, 136, 136, 144, 144, 154, 154, 155, 155, 161, 161, 170, 170, 182, 182, 191, 191, 197, 197, 204, 204, 206, 206, 217, 217, 221, 221, 227, 227, 230, 230, 242, 242, 255, 255, 262, 262, 269, 269, 272, 272, 282, 282, 285, 285, 298, 298, 317, 317, 328, 328, 343, 343, 352, 352, 359, 359, 366, 366, 374, 374, 390, 390, 409, 409, 422, 422, 425, 425, 441, 441, 448, 448, 459, 459, 477, 477, 478, 478, 501, 501, 520, 520, 526, 526, 532, 532, 555, 555, 573, 573, 659, 659, 664, 664, 732, 732, 734, 734, 894, 894, 903, 903, 909, 909, 913, 913, 960, 960, 978, 978, 982, 982, 998, 998, 1012, 1012, 1020, 1020, 1034, 1034, 1047, 1047]}, "dispersion_cm-1": {"(ζ, 0, 0)": {"ζ = 0": [0, 0, 0, 56, 69, 75, 83, 84, 93, 97, 104, 108, 111, 115, 118, 125, 127, "…", 1023, 1024, 1040, 1084, 1090], "ζ = 1/4": [48, 49, 73, 75, 80, 81, 90, 90, 98, 100, 104, 109, 110, 118, 121, "…", 1018, 1024, 1037, 1073, 1088], "ζ = 1/2": [73, 76, 79, 85, 89, 89, 90, 90, 105, 109, 110, 114, 117, 119, 120, "…", 1015, 1025, 1025, 1038, 1054, 1086]}, "(0, ζ, 0)": {"ζ = 0": [0, 0, 0, 57, 69, 75, 83, 85, 93, 96, 104, 106, 108, 115, 118, 125, 127, "…", 1015, 1024, 1026, 1043, 1090], "ζ = 1/4*": [34, 42, 60, 66, 72, 82, 84, 91, 93, 96, 101, 103, 105, 111, 117, "…", 1014, 1014, 1022, 1025, 1044, 1076], "ζ = 1/2": [60, 60, 73, 73, 82, 82, 86, 86, 96, 96, 104, 104, 112, 112, 114, 114, 132, 132, 136, 136, 142, 142, 155, 155, 156, 156, 177, 177, 178, 178, "…", 995, 995, 999, 999, 1014, 1014, 1023, 1023, 1055, 1055]}, "(0, 0, ζ)": {"ζ = 0": [0, 0, 0, 56, 69, 75, 83, 84, 93, 99, 104, 108, 112, 115, 118, 125, 127, "…", 1015, 1024, 1040, 1089, 1090], "ζ = 1/4*": [17, 23, 38, 49, 61, 78, 81, 89, 92, 102, 103, 106, 109, 114, 115, "…", 1014, 1027, 1038, 1090, 1091], "ζ = 1/2": [34, 34, 44, 44, 70, 70, 85, 85, 92, 92, 106, 106, 110, 110, 123, 123, 130, 130, 139, 139, 143, 143, 154, 154, 161, 161, 167, 167, 186, 186, "…", 987, 987, 998, 998, 1014, 1014, 1033, 1033, 1092, 1092]}}, "density_of_states": {"bin_width_cm-1": 100, "percent_of_modes": [6, 17, 20, 13, 13, 8, 3, 3, 2, 10, 6]}, "mean_frequency_cm-1": 432, "mean_frequency_by_element_cm-1": {"Na": 159, "Gd": 140, "Mg": 348, "Si": 590, "O": 503, "F": 297}, "debye_temperature_of_the_mean_frequency_K": 828, "widest_gap_cm-1": 129, "branch_groups": [{"branches": 106, "range_cm-1": [0, 574], "kinetic_energy_percent": {"O": 49, "Si": 12, "F": 11, "Gd": 11, "Na": 11}}, {"branches": 4, "range_cm-1": [646, 674], "kinetic_energy_percent": {"O": 61, "Si": 39}}, {"branches": 4, "range_cm-1": [715, 755], "kinetic_energy_percent": {"Si": 56, "O": 44}}, {"branches": 24, "range_cm-1": [884, 1092], "kinetic_energy_percent": {"O": 68, "Si": 32}}], "zero_point_energy_meV_per_atom": 80.3, "vibrational_free_energy_meV_per_atom": {"50 K": 80, "100 K": 79, "200 K": 71, "298 K": 56, "600 K": -24, "1000 K": -182}, "vibrational_entropy_J_per_K_mol_atoms": {"50 K": 1.1, "100 K": 4.3, "200 K": 11.5, "298 K": 17.8, "600 K": 31.8, "1000 K": 43.7}, "isochoric_heat_capacity_J_per_K_mol_atoms": {"50 K": 2.6, "100 K": 7.2, "200 K": 13.8, "298 K": 17.5, "600 K": 22.2, "1000 K": 23.8}, "isochoric_specific_heat_at_298_K_J_per_g_K": 0.553, "mean_on_site_force_constant_N_per_m": {"Na": 40, "Gd": 248, "Mg": 194, "Si": 740, "O": 318, "F": 108}, "rms_displacement_along_one_axis_at_298_K_Å": {"Na": 0.14, "Gd": 0.069, "Mg": 0.076, "Si": 0.067, "O": 0.089, "F": 0.088}, "rms_displacement_along_one_axis_at_0_K_Å": {"Na": 0.073, "Gd": 0.031, "Mg": 0.049, "Si": 0.041, "O": 0.057, "F": 0.058}, "rms_displacement_by_axis_at_298_K_Å": {"Na": {"a": 0.138, "b": 0.144, "c": 0.138}, "Gd": {"a": 0.07, "b": 0.067, "c": 0.07}, "Mg": {"a": 0.073, "b": 0.072, "c": 0.084}, "Si": {"a": 0.069, "b": 0.068, "c": 0.063}, "O": {"a": 0.086, "b": 0.09, "c": 0.09}, "F": {"a": 0.082, "b": 0.093, "c": 0.088}}}, "structure": {"cell": {"a": 5.164, "b": 7.498, "c": 14.364, "beta": 90.23}, "sites": [["Na", "4e", 0.5009, 0.0392, 0.7886], ["Gd", "4e", 0.4855, 0.2291, 0.5428], ["Mg", "2a", 0, 0, 0], ["Si", "4e", 0.0241, 0.7402, 0.814], ["Si", "4e", 0.0373, 0.6291, 0.1148], ["O", "4e", 0.1398, 0.5409, 0.8466], ["O", "4e", 0.1383, 0.238, 0.9463], ["O", "4e", 0.1465, 0.7284, 0.2098], ["O", "4e", 0.1652, 0.6257, 0.3856], ["O", "4e", 0.2856, 0.2426, 0.6865], ["O", "4e", 0.2869, 0.5566, 0.0585], ["F", "4e", 0.3371, 0.5388, 0.5615]], "relaxed_in": "r²SCAN", "starting_structure": "a measured one from the Crystallography Open Database"}, "ground_state": {"method": "r²SCAN", "program": "dft", "energy_above_hull_meV_per_atom": 0, "magnetic_order": "antiferromagnetic", "kind_of_order_is_decided_in_this_method": false}, "notes_on_the_results": {"notes": ["The zone's boundary is listed only where a wave doubles the cell. The softest mode there has 43% of its kinetic energy on Gd, 29% on O and 14% on Si, and moves the atoms mostly along a. O moves furthest.", "The forces are those of its calculated antiferromagnetic order at 0 K.", "The remaining notes are on the crystal's structure and ground state.", "The magnetic order is undecided, since the lowest states are too close to rank with confidence."]}, "run_times": {"this_property": ["r²SCAN single point, 461 runs (spin-polarised): from 32 s (46 atoms, 32 k-points) to 12 min (184 atoms, 8 k-points) on 16 vCPUs, summing to 21 h.", "PBEsol single point, 2 runs (46 atoms, spin-polarised): 28 s (24 k-points) and 59 s (72 k-points) on 16 vCPUs (Intel Xeon).", "PBEsol relaxation (46 atoms, 24 k-points, spin-polarised, 6 steps): 45 s on 16 vCPUs (Intel Xeon).", "PBEsol single point with band energies, 2 runs (46 atoms, 72 k-points, spin-polarised): 95 s (bands at 51 k-points) and 2.0 min (bands at 29 k-points) on 16 vCPUs (Intel Xeon).", "PBEsol DFPT permittivity and Born charges with their ground state (46 atoms, 24 k-points, further k-points of its own for the field's response, spin-polarised): 2.5 min on 16 vCPUs (Intel Xeon).", "phonopy, phonon spectrum and thermal properties from given force constants (46 atoms): 21 s on 4 vCPUs (AMD EPYC).", "phonopy, phonon density of states from given force constants (46 atoms): 9 s on 4 vCPUs (AMD EPYC).", "phonopy, phonon dispersion from given force constants (46 atoms): 4 s on 4 vCPUs (AMD EPYC).", "Together these used 343 vCPU-hours."]}}